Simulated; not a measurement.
{"material": "amorphous Sb₈Se₉₂", "nominal_atomic_percent": {"Sb": 8.0, "Se": 92.0}, "how_its_cells_were_made": "A learned potential (a NEP) cooled 6 melts of about 100 atoms (starting temperature 1200 K) at 0.7 K/ps, under 0.3 GPa, and another, PET-MAD, annealed them. VASP, in r²SCAN+rVV10 without spin, then relaxed each glass's atoms and volume at 0 K. The melts were cooled under a load, which was chosen to bring six trial glasses near their measured densities. So fast a quench leaves more disorder than a real glass has, and the composition may really crystallise or unmix.", "cell": "Number 4 of 6. One cell's values scatter about the glass's.", "atoms_in_the_cell": {"Sb": 8, "Se": 92}, "structure": {"method": "A learned potential's quench, last relaxed in r²SCAN+rVV10 by our DFT code.", "cubic_cell_side_angstrom": 14.593, "positions_angstrom": {"Sb": [[2.64, 9.28, 1.32], [8.76, 7.44, 11.11], [7.75, 3.33, 13.49], [9.96, 2.83, 10.46], [5.79, 7.08, 8.47], [1.77, 5.25, 5.36], [0.87, 9.18, 4.5], [9.21, 12.2, 0.85]], "Se": [[3.65, 11.67, 0.75], [7.39, 8.86, 9.46], [5.78, 7.22, 13.3], [9.0, 1.78, 0.64], [4.04, 5.94, 1.52], [3.66, 9.7, 11.79], [0.73, 6.7, 3.53], [2.1, 3.35, 3.61], [13.62, 0.21, 6.91], [7.7, 6.62, 5.66], [9.39, 4.92, 5.11], [11.02, 7.09, 2.75], [8.63, 8.64, 5.04], [11.19, 5.72, 8.28], [1.34, 13.85, 0.22], [5.81, 1.54, 0.16], [3.45, 4.85, 10.47], [11.67, 5.4, 1.29], [0.24, 3.97, 0.4], [3.63, 13.95, 11.35], [5.44, 11.05, 12.29], [1.37, 8.19, 6.99], [6.18, 13.75, 14.49], [11.3, 2.3, 4.66], [0.46, 7.3, 12.04], [0.0, 4.87, 9.08], [5.64, 3.44, 7.81], [6.8, 5.74, 11.72], [11.37, 11.94, 3.11], [8.31, 1.67, 6.31], [1.65, 1.68, 5.23], [2.2, 4.28, 8.55], [9.31, 0.89, 4.32], [12.49, 13.34, 8.38], [8.27, 13.57, 13.39], [11.57, 7.86, 9.16], [1.84, 0.76, 10.71], [10.4, 4.25, 12.68], [4.19, 1.73, 8.45], [11.28, 6.25, 4.96], [14.51, 14.17, 11.4], [10.08, 7.85, 14.21], [11.43, 12.85, 12.34], [0.87, 11.76, 5.46], [13.96, 3.01, 12.96], [9.59, 0.46, 7.87], [7.66, 9.22, 2.92], [1.54, 12.69, 3.46], [12.84, 6.64, 11.82], [2.97, 9.69, 7.77], [12.66, 2.26, 7.5], [9.07, 4.88, 9.01], [1.51, 10.84, 12.15], [5.33, 3.83, 5.49], [11.4, 11.43, 14.2], [5.07, 9.12, 6.94], [3.73, 13.56, 3.7], [3.81, 5.98, 13.76], [7.8, 5.4, 1.43], [5.65, 4.34, 1.93], [3.46, 9.23, 3.76], [3.74, 1.9, 13.61], [4.33, 5.95, 5.35], [13.59, 2.83, 9.62], [12.75, 9.14, 4.7], [14.07, 0.52, 2.94], [10.56, 9.43, 7.67], [9.72, 11.85, 4.93], [8.64, 12.84, 7.91], [2.23, 1.41, 0.72], [14.25, 12.57, 9.71], [4.16, 12.95, 9.28], [0.23, 9.86, 1.96], [3.65, 7.14, 10.01], [12.37, 10.49, 6.58], [8.48, 12.32, 10.15], [0.52, 9.32, 10.72], [11.77, 2.46, 13.61], [8.42, 9.13, 13.08], [13.85, 6.06, 0.53], [8.94, 3.61, 2.34], [10.66, 11.5, 10.57], [5.72, 14.45, 8.4], [12.7, 2.48, 2.82], [3.55, 0.38, 5.59], [13.65, 14.15, 0.78], [7.79, 12.76, 4.02], [7.68, 1.94, 11.26], [6.22, 10.88, 3.62], [10.72, 13.96, 2.07], [5.67, 10.65, 0.05], [12.06, 8.51, 13.17]]}}, "density": {"method": "The volume that VASP's r²SCAN+rVV10 gave after the learned potential's quench.", "known_error": "It was about 4% under the measured density in 32 chalcogenide glasses and films.", "g_per_cm3": 4.4}, "thermal_conductivity": {"method": "Calculated by the harmonic theory of Allen and Feldman, in r²SCAN+rVV10 without spin, by our plane-wave PAW DFT code. That relaxed the cell's atoms again at its volume, to 0.003 eV/Å, and found its force constants by perturbation theory, at 300 eV and Γ. They were interpolated to 4×4×4 wavevectors, with the long-ranged forces of the Born charges. A mode's diffusivity sums its couplings to the others by the heat flux, and we gave that sum's delta function a Gaussian's standard deviation of 0.33 meV, which is four spacings of the lower half of the modes. The modes have Bose–Einstein statistics, and the structure is frozen at every temperature. Anharmonicity, the long free paths of sound waves, any electrons' heat and a film's interfaces are left out.", "known_error": "It usually reads low, and it failed its check on changes. For about 35 chalcogenide glasses and films at room temperature, it gave a median of about 0.75 of the measured value, and 0.6 to 1.15 for eight in ten. Most bulk selenides read about 0.7, as did Ge₂Sb₂Te₅, the best-measured film, while one laboratory's films and two Te-rich glasses mostly read high. It followed the changes among bulk Ge–Ga–Se glasses, but among like tellurides it did worse than assuming none. Other temperatures are unchecked, and many such glasses soften or crystallise below 600 K.", "cautions": ["Some of these results are doubtful; see the notes after them."], "at_300_k_w_per_m_k": 0.131, "along_x_y_and_z_at_300_k_w_per_m_k": [0.125, 0.133, 0.135], "by_temperature_w_per_m_k": {"100 K": 0.122, "150 K": 0.127, "200 K": 0.129, "250 K": 0.13, "300 K": 0.131, "400 K": 0.132, "500 K": 0.132, "600 K": 0.132}, "notes_on_the_results": {"cautions": ["In this cell, some interpolated modes away from Γ are imaginary, and are left out."]}}, "run_times": ["r²SCAN+rVV10 relaxation, perturbation theory with a field and Allen–Feldman sums in our DFT code (100 atoms): 1,439 s on 16 vCPUs (AMD EPYC)."]}